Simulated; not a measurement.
{"formula": "La2YbH8", "space_group": "Immm", "property": "relaxed structure and formation energy", "method": {"name": "r²SCAN", "program": "dft", "known_error": "On compounds other than oxides and halides in our tests, it missed measured formation enthalpies by 0.06 eV per atom and volumes by 1.6% on average. Its competing phases and elements may have used any of our builds. Put on one zero, their energies agreed within 0.13 meV per atom in nine of ten, but about one magnetic run in fifty ended in another state."}, "notes": ["A learned potential took the relaxation's first steps, and DFT finished it. No distortion of lower symmetry was looked for, except any that an order of spins or orbitals brings, so the crystal may be unstable against one.", "The values with spin–orbit coupling rest on a further run, with no atom moved and the spins started along c. All the others leave it out.", "The hull is built from a list of measured and predicted phases of these elements, in the same method. Most of those were relaxed by a learned potential and then loosely by DFT, which in a few left the potential's cell as it was.", "The formation energy leaves out zero-point energy, which matters with so much hydrogen.", "A label such as H1 counts that element's sites, in the structure's order.", "The formation energy is relative to double hcp La, fcc Yb and H₂ molecules.", "Our list of phases has no other structure of this formula, so none was compared.", "r²SCAN binds trivalent Yb too weakly, by about 0.6 eV for each Yb atom beyond its usual error, and divalent YbCl₂ by 0.4, in our tests against measurement."], "caution": "Some of these results are doubtful; see the notes after them.", "structure": {"cell": {"a": 3.975, "b": 5.31, "c": 11.826}, "sites": [["La", "4i", 0, 0, 0.3262], ["Yb", "2a", 0, 0, 0], ["H", "4h", 0, 0.2455, 0.5], ["H", "4j", 0.5, 0, 0.1869], ["H", "8l", 0, 0.2598, 0.147]], "relaxed_in": "r²SCAN", "before_relaxation": {"source": "a guess, made by putting other elements into another crystal's structure, and relaxing or resizing it with learned potentials", "space_group": "Immm", "cell": {"a": 3.935, "b": 5.327, "c": 11.787}, "sites": [["La", "4i", 0, 0, 0.3257], ["Yb", "2a", 0, 0, 0], ["H", "4h", 0, 0.2483, 0.5], ["H", "4j", 0.5, 0, 0.1913], ["H", "8l", 0, 0.255, 0.1467]]}}, "values": {"formation_energy_eV_per_atom": -0.695, "energy_above_hull_meV_per_atom": 0, "cohesive_energy_eV_per_atom": 3.29, "band_gap_eV": 0.0, "states_at_fermi_level_per_eV_per_atom": null, "unenhanced_sommerfeld_coefficient_mJ_per_K2_per_mol_of_atoms": null, "density_g_per_cm3": 6.11, "volume_Å3_per_atom": 11.34, "magnetic_order": "ferromagnetic", "kind_of_order_is_decided_in_this_method": false, "net_moment_μB_per_formula_unit": 0.1, "formation_energy_with_spin_orbit_eV_per_atom": -0.696, "band_gap_with_spin_orbit_eV": 0.0, "states_at_fermi_level_with_spin_orbit_per_eV_per_atom": null, "dimensions_of_bonding": 3, "is_polar": false, "nearest_neighbours_Å": {"Yb–H": 2.22, "H–H": 2.34, "La–H": 2.38}, "neighbours": {"La": "12 H at 2.38 to 2.66 Å, 6 La (4 at 3.77 and 2 at 3.97 Å) and 5 Yb (1 at 3.86 and 4 at 3.90 Å) [LaH₁₂ anticuboctahedron]", "Yb": "12 H (4 at 2.22, 4 at 2.40 and 4 at 2.97 Å)", "H1": "2 Yb at 2.40 Å and 2 La at 2.43 Å", "H2": "2 H at 2.34 Å (66° apart), 4 La (2 at 2.58 and 2 at 2.66 Å) and 2 Yb at 2.97 Å", "H3": "1 Yb at 2.22 Å and 3 La (2 at 2.38 and 1 at 2.53 Å)"}, "shortest_distances_of_other_pairs_Å": {"Yb–Yb": 3.97}, "lowest_mixture_of_other_formulas": [{"formula": "LaH3", "space_group": "P6_3cm", "share_of_atoms": 0.545, "formation_energy_eV_per_atom": -0.683, "structure_is_by_analogy": true}, {"formula": "Yb4H9", "space_group": "I4/mmm", "share_of_atoms": 0.295, "formation_energy_eV_per_atom": -0.706, "structure_is_by_analogy": true}, {"formula": "La2H5", "space_group": "I4_1/amd", "share_of_atoms": 0.159, "formation_energy_eV_per_atom": -0.716, "structure_is_from": "our own calculations"}], "energy_above_that_mixture_meV_per_atom": 0}, "notes_on_the_results": {"notes": ["Through its 12 H, La shares faces with 6 La and 5 Yb, an edge with 1 La, and corners with 2 La and 2 Yb. Through its 12 H, Yb shares faces with 10 La and 2 Yb, and corners with 4 La.", "The relaxed crystal is itself among the listed phases, one built by analogy with a form of BaLa₂H₈.", "The magnetic order is undecided, since the lowest states are too close to rank with confidence. DFT often gives a metal weak moments that the real one lacks, so this one's may not be real.", "It has no gap, as the valence and conduction bands overlap, by at least 0.30 eV. r²SCAN puts ytterbium's filled 4f states too high, which often closes a gap, and then makes its magnetic order unreliable. In that functional the crystal's electrons nearly fill whole bands, so the real one may well be a semiconductor.", "Its moment on Yb probably comes from its 4f states lying too high, since divalent Yb has none.", "No value is given for the states at the Fermi level or the Sommerfeld coefficient, since the states vary too steeply with energy there for an average to describe them."]}, "run_times": {"relaxation_and_ground_state": ["The learned potential PET-MAD, first guess at the structure, which DFT may not use (11 atoms): 13 s on 4 vCPUs (Intel Xeon).", "r²SCAN single point, 5 runs (11 atoms): from 5 s (243 k-points, light settings) to 10 s (320 k-points, spin-polarised, light settings) on 4 vCPUs (AMD EPYC), summing to 38 s.", "r²SCAN single point, 10 runs: from 4 s (11 atoms, 400 k-points, spin-polarised, light settings) to 13 s (22 atoms, 480 k-points, spin-polarised) on 16 vCPUs (AMD EPYC), summing to 84 s.", "r²SCAN relaxation (11 atoms, 320 k-points, spin-polarised, 6 steps): 11 s on 16 vCPUs (AMD EPYC).", "r²SCAN single point with band energies (11 atoms, 960 k-points, bands at 326 k-points, spin-polarised): 14 s on 16 vCPUs (AMD EPYC).", "r²SCAN single point with density of states (11 atoms, 144 k-points, 1,152-point k-mesh for the density of states, spin-polarised): 8 s on 16 vCPUs (AMD EPYC).", "r²SCAN+SOC single point with density of states (11 atoms, 144 k-points, 1,152-point k-mesh for the density of states): 22 s on 16 vCPUs (AMD EPYC).", "Together these used 40 vCPU-minutes."]}}